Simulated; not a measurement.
{"formula": "Pd3In", "space_group": "I4/mmm", "property": "core-level shift in X-ray photoemission", "of": {"line": "Pd 3d", "reference": "palladium, in space group 225"}, "method": {"name": "r²SCAN without spin–orbit coupling, with a core electron lifted to the Fermi level on one atom in a supercell of 32 atoms, and the valence electrons relaxed (ΔSCF). Our own script subtracts the reference crystal's result", "program": "VASP 6.6.1", "known_error": "In our tests on 43 lines of metals it missed the measured shifts by 0.3 eV on average, and Pd's and Pt's in intermetallics were about 0.6 too high."}, "notes": ["The sites of Pd are numbered as the structure lists them, and a value without a site is the mean over its atoms.", "A positive shift is a higher binding energy than the reference's. The initial-state part is from the level's depth in the ground state, and the screening part is positive where the hole is screened less well than in the reference. Satellites, vibrations and surfaces are left out.", "The level's depth is from the crystal's own cell, and the screening part from two runs of the supercell with the same settings, with the hole and without. There the hole's atom is a species of its own, and the others may have softer PAW files.", "The reference was calculated at its measured structure."], "caution": "The crystal's structure or ground state is in some doubt; see the notes after the results.", "structure": {"cell": {"a": 4.122, "c": 7.527}, "sites": [["Pd", "2a", 0, 0, 0], ["Pd", "4d", 0, 0.5, 0.25], ["In", "2b", 0, 0, 0.5]], "relaxed_in": "r²SCAN", "starting_structure": "a calculated one from the Materials Project"}, "values": {"binding_energy_from_the_fermi_level_eV": 335.55, "binding_energy_shift_eV": 0.47, "initial_state_part_eV": -0.12, "screening_part_eV": 0.6, "binding_energy_from_the_fermi_level_by_site_eV": {"Pd1": 335.37, "Pd2": 335.65}, "binding_energy_shift_by_site_eV": {"Pd1": 0.29, "Pd2": 0.57}, "initial_state_part_by_site_eV": {"Pd1": -0.25, "Pd2": -0.06}, "screening_part_by_site_eV": {"Pd1": 0.54, "Pd2": 0.63}, "counted_from": "the Fermi level", "reference_counted_from": "the Fermi level"}, "ground_state": {"method": "r²SCAN", "program": "our DFT code", "energy_above_hull_meV_per_atom": 6, "magnetic_order": "none"}, "notes_on_the_results": {"notes": ["The remaining notes are on the crystal's structure and ground state.", "The crystal lies 6 meV per atom above another structure of this formula, one from the Materials Project in space group I4/mmm too but with its atoms arranged differently."]}, "run_times": {"this_property": ["VASP, r²SCAN ground state with its core levels, 2 runs: 15 s (1 atom, 24×24×24 k-mesh) and 1.7 min (4 atoms, 3,456 k-points) on 16 vCPUs.", "VASP, r²SCAN ΔSCF core-level binding energy from a ground state and a core-hole run, 3 runs: from 3.2 min to 5.5 min (both of those: 32 atoms, 75 k-points) on 16 vCPUs, summing to 14 min.", "Together these used 4.2 vCPU-hours.", "Its runs, timed or not, include those on its reference."]}}